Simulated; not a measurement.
{"material": "amorphous In₁₄Ge₁₁Te₇₅", "nominal_atomic_percent": {"Ge": 11.0, "In": 14.0, "Te": 75.0}, "how_its_cells_were_made": "A learned potential (a NEP) cooled 6 melts of about 100 atoms (starting temperature 1200 K) at 0.7 K/ps, under 0.3 GPa, and another, PET-MAD, annealed them. VASP, in r²SCAN+rVV10 without spin, then relaxed each glass's atoms and volume at 0 K. The melts were cooled under a load, which was chosen to bring six trial glasses near their measured densities. So fast a quench leaves more disorder than a real glass has, and the composition may really crystallise or unmix.", "cell": "Number 3 of 6. One cell's values scatter about the glass's.", "atoms_in_the_cell": {"Ge": 11, "In": 14, "Te": 75}, "structure": {"method": "A learned potential's quench, last relaxed in r²SCAN+rVV10 by our DFT code.", "cubic_cell_side_angstrom": 15.224, "positions_angstrom": {"Ge": [[14.41, 12.53, 8.96], [5.97, 1.95, 14.73], [7.43, 11.33, 7.53], [13.86, 13.72, 0.1], [7.22, 0.24, 8.01], [3.59, 7.18, 9.79], [2.9, 7.63, 13.33], [14.0, 7.08, 14.39], [6.21, 9.52, 11.27], [14.48, 14.12, 12.94], [2.45, 15.05, 2.43]], "In": [[0.17, 12.64, 4.76], [7.09, 9.12, 0.02], [6.13, 13.36, 0.54], [1.8, 0.68, 10.66], [14.23, 10.21, 12.31], [14.57, 8.59, 5.92], [11.5, 10.53, 6.78], [14.97, 2.11, 4.73], [12.2, 5.24, 11.2], [5.77, 7.92, 6.64], [11.96, 4.48, 6.73], [10.41, 12.3, 14.84], [13.37, 1.7, 8.8], [5.2, 3.45, 8.82]], "Te": [[4.05, 14.53, 11.5], [12.72, 6.9, 1.42], [0.24, 15.01, 8.47], [4.87, 14.22, 2.92], [2.45, 3.1, 9.32], [0.73, 8.86, 14.4], [5.56, 3.63, 6.05], [1.64, 15.17, 4.94], [10.06, 4.42, 4.21], [1.28, 13.33, 0.71], [1.7, 6.88, 2.46], [4.81, 15.06, 7.13], [1.25, 11.06, 2.69], [6.08, 3.81, 12.89], [12.98, 8.47, 8.47], [4.98, 11.08, 6.57], [13.06, 11.16, 14.97], [10.86, 1.28, 9.97], [7.51, 5.59, 6.4], [10.5, 7.0, 7.28], [11.37, 2.59, 2.56], [10.03, 4.33, 15.01], [9.71, 3.32, 8.38], [0.73, 11.22, 7.11], [7.54, 9.12, 8.99], [11.13, 7.38, 4.41], [4.38, 9.66, 0.68], [1.51, 6.34, 11.25], [12.24, 7.76, 12.58], [3.21, 5.06, 3.92], [5.21, 10.92, 3.81], [6.74, 11.83, 12.42], [12.22, 13.26, 7.14], [8.48, 13.34, 8.83], [0.22, 9.0, 9.98], [2.49, 2.27, 1.54], [8.39, 6.91, 1.34], [5.54, 5.34, 1.93], [12.56, 1.73, 6.08], [2.86, 3.98, 12.17], [12.65, 9.86, 4.25], [2.56, 5.35, 14.84], [8.62, 14.98, 2.35], [13.85, 5.85, 4.93], [3.11, 7.17, 7.3], [14.14, 2.6, 2.1], [6.85, 2.93, 1.79], [7.5, 15.16, 14.11], [12.76, 13.51, 4.44], [8.63, 1.34, 6.08], [9.67, 5.7, 10.01], [11.89, 11.6, 10.68], [15.03, 4.71, 14.3], [3.67, 9.67, 10.7], [0.95, 4.4, 5.92], [13.93, 4.5, 9.1], [4.24, 11.84, 14.11], [5.97, 8.24, 3.76], [9.59, 11.03, 12.38], [6.88, 1.65, 10.17], [10.62, 8.59, 0.94], [8.97, 14.04, 4.95], [15.21, 1.36, 12.69], [11.15, 14.6, 1.11], [8.82, 3.31, 12.74], [8.18, 11.41, 1.28], [8.9, 10.3, 5.68], [4.12, 13.21, 9.06], [0.75, 12.41, 11.72], [3.49, 1.11, 14.46], [1.84, 8.79, 4.51], [12.25, 3.5, 13.46], [5.8, 5.9, 10.15], [12.07, 14.12, 11.77], [7.11, 7.7, 12.87]]}}, "density": {"method": "The volume that VASP's r²SCAN+rVV10 gave after the learned potential's quench.", "known_error": "It was about 4% under the measured density in 32 chalcogenide glasses and films.", "g_per_cm3": 5.64}, "thermal_conductivity": {"method": "Calculated by the harmonic theory of Allen and Feldman, in r²SCAN+rVV10 without spin, by our plane-wave PAW DFT code. That relaxed the cell's atoms again at its volume, to 0.003 eV/Å, and found its force constants by perturbation theory, at 300 eV and Γ. They were interpolated to 4×4×4 wavevectors. The long-ranged forces of the Born charges are left out in this cell, where the filled and empty levels at that k-point, which may be a defect's, lie within 0.5 eV, and the levels there are smeared by 0.05 eV. A mode's diffusivity sums its couplings to the others by the heat flux, and we gave that sum's delta function a Gaussian's standard deviation of 0.27 meV, which is four spacings of the lower half of the modes. The modes have Bose–Einstein statistics, and the structure is frozen at every temperature. Anharmonicity, the long free paths of sound waves, any electrons' heat and a film's interfaces are left out.", "known_error": "It usually reads low, and it failed its check on changes. For about 35 chalcogenide glasses and films at room temperature, it gave a median of about 0.75 of the measured value, and 0.6 to 1.15 for eight in ten. Most bulk selenides read about 0.7, as did Ge₂Sb₂Te₅, the best-measured film, while one laboratory's films and two Te-rich glasses mostly read high. It followed the changes among bulk Ge–Ga–Se glasses, but among like tellurides it did worse than assuming none. Other temperatures are unchecked, and many such glasses soften or crystallise below 600 K.", "at_300_k_w_per_m_k": 0.137, "along_x_y_and_z_at_300_k_w_per_m_k": [0.133, 0.142, 0.136], "by_temperature_w_per_m_k": {"100 K": 0.13, "150 K": 0.134, "200 K": 0.136, "250 K": 0.137, "300 K": 0.137, "400 K": 0.138, "500 K": 0.138, "600 K": 0.138}}, "run_times": ["r²SCAN+rVV10 relaxation, perturbation theory and Allen–Feldman sums in our DFT code (100 atoms): 3,167 s on 16 vCPUs (AMD EPYC)."]}